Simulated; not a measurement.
{"step": "Ir(CH2CHCH2)(CO)3* → Ir(CH2CHCH2)(CO)2* + CO*", "covered_by": "NH*, 14 in the cell, or 7.7 a nm²", "face": "Ir(211)", "about": "Part of a network of reactions for the thermal atomic layer deposition of Ir on itself. The slab was cut from the crystal at rev-vdW-DF2's lattice (a = 3.859 Å), and is 8.5 Å thick, with its lowest 50% of atoms held. It has (111) terraces three atoms wide, between (100) steps. In rev-vdW-DF2's tests of this slab with Cl, CO and an adatom, a finer k-mesh than the energies' moved an energy of adsorption by up to 0.008 eV (0.4%), a wider cell (where the site was the same) by 0.009 eV (0.5%), and more held layers by 0.02 eV (1.2%), where the percentages are of those energies' mean size.", "method": "Plane-wave PAW DFT in our DFT code. rev-vdW-DF2 made the structures and vibrations, from starts that learned potentials proposed, and r²SCAN+rVV10, optB88-vdW and RPBE are single points on those structures. optB88-vdW is close kin to rev-vdW-DF2, so their agreement shows little. RPBE has no dispersion, so it binds large fragments too weakly, to the slab and to each other. A star marks what is adsorbed. Energies are electronic, with no zero-point energy unless they say so. PET-MAD ran with D3 dispersion. The slab is Ir120, with its lowest 60 atoms held, in a cell of 1.82 nm² by 25 Å, with a dipole correction. Its k-mesh is 2×2 shifted for structures and 2×2 shifted for energies, which are extrapolated from a Gaussian smearing of 0.2 eV. Each energy had a search for lower electronic states. rev-vdW-DF2's also tested for a magnet, and the other methods have spin only where it found one. In a bond or a structure the slab's atoms are marked (s) and the layer's (l), and z is from the slab's highest atom under the layer alone. Atoms count as bonded within 1.22 times the sum of their covalent radii plus 0.1 Å, and hollows of different stacking aren't told apart. Wavenumbers are with the slab held still, so by the reduced mass the stretch of a bond to one of its atoms is too low, by up to about half where that atom is much the lighter. The layer is held still too, so the stretch of a heavy atom's bond to one of its light atoms can be several times too low. The layer's copies are spectators, and whatever the equation names is added to them. Every structure has that same count, which stay whole on the slab but are arranged anew, and its energy is taken against the layer alone, as its own search arranged it, which needn't be the lowest way. What is added can squeeze the spectators into the rest of a small cell, which can cost more than on a wide face at this coverage. Only a metal atom that is added, bare or in a complex, may bond to spectators, and not if one of its ligands is their like. Any other bond to one counts as another species, and so as another step. Whether such a layer would form, or last at a process's temperature, isn't tested here. Each reactant and product is at its lowest found, in a cell of its own with the whole layer. But Ir(CH2CHCH2)(CO)3* was sought by landing the free molecule, so a lower form may lie behind a barrier. A path may pass through such a form, and the values still count from the given one.", "the_layer_alone_in_rev-vdW-DF2": {"copies_by_their_bonds": {"N to 2 Ir": 7, "N to 3 Ir": 7}}, "search": "The learned potential PET-MAD began 18 scans and 40 guesses with the bonds half made, tried tops in 64 further arrangements of the spectators, and refined the lowest. DFT tried 3 of its lowest paths, and a lower one may exist. Moves between sites, of the spectators too, are taken to be faster than the step.", "known_errors": ["Against 15 barriers of small molecules on Ru, Rh, Ir and NiAl, derived from measurements (three are those of functionals that match molecular beams, one of them RPBE), the mean absolute error was 0.41 eV (46% of the mean size) in rev-vdW-DF2, 0.50 (55%) in r²SCAN+rVV10, 0.35 (39%) in optB88-vdW and 0.16 (18%) in RPBE. On average rev-vdW-DF2 put the 7 from the gas 0.56 eV (77%) too low, the 5 splittings on the surface 0.29 eV (31%) too low and the 3 recombinations 0.28 eV (22%) too high. In rev-vdW-DF2, 29 differences between them of over 0.2 eV (0.87 on average) were 58% off, and 86% had the right sign. So rev-vdW-DF2 missed our pass mark (0.2 eV and 25%, with differences under 50% off and 85% right in sign). RPBE met it. Trends between faces are barely tested. No measured case had a halogen, a precursor or a large ligand, or was on Mo or a silicide.", "In all 26 whole reactions that were checked against tabulated enthalpies (of metal halides, carbonyls and RuO₄), all four methods put the way from the gaseous precursor to the film too far uphill, by a mean 1.6 to 1.9 eV a molecule (47% to 57% of the mean size). Their spread doesn't show this error, and how it's shared among the steps is unknown.", "That check is of clean faces. Among spectators only two values were checked, water's binding among O on Ru and CO's barrier to burning among O on Rh (with 0.44 of a layer, against the measured 0.5), and the mean absolute error was 0.18 eV (20% of the mean size) in rev-vdW-DF2, 0.33 (37%) in r²SCAN+rVV10, 0.18 (21%) in optB88-vdW and 0.27 (30%) in RPBE. These are too few for a pass.", "A lower arrangement may exist. A fragment that is no step's reactant has seldom had such a start.", "Of 161 random states and tops on covered faces, a search twice as long from another seed found one lower by over 0.1 eV for 29 (18%), by 1.12 eV at most, and only a higher one for 25. It found one for 1 of the 2 that had none.", "In 14 random cases with no spin in the narrower cells, VASP's r²SCAN+rVV10 gave the saddles' heights over their two ends within 0.008 eV of this program's on average (1.0% of their mean size), and 0.04 eV at worst."], "outcome": "The top is a saddle that was converged on DFT's forces, with a negative curvature along its mode. DFT relaxations from its two sides gave the structures before and after it. Those could stop at 0.05 eV/Å, so either may be a shelf and no true minimum.", "top_above_the_reactants_eV": {"covered": {"rev-vdW-DF2": 0.01, "r²SCAN+rVV10": 0.01, "optB88-vdW": 0.01, "RPBE": 0.02, "range": "0.01 eV, of values near zero (0.00 eV without RPBE)"}}, "top_above_the_free_molecule_eV": {"covered": {"rev-vdW-DF2": -3.07, "r²SCAN+rVV10": -3.79, "optB88-vdW": -2.95, "RPBE": -0.17, "range": "3.62 eV, 145% of their mean size (0.84 eV without RPBE)", "signs": "agree"}}, "entrance": "PET-MAD pressed the molecule through the layer onto the slab and lifted it off in several ways, and DFT relaxed only the highest point of the lowest one or two, with the height of its centre held and springs that keep its bonds from stretching far, which can raise it. A point whose layer then moved by over 0.8 Å is passed over, so the easiest way in may be lower. It lay 4.7 Å from the slab, and at -0.18 eV against the free molecule in rev-vdW-DF2. So no clear barrier over the gas was seen, but the potential may hide one further in. The layer moved by up to 0.5 Å in that relaxation, so a point further in may lie higher.", "rates": {"about": "By transition-state theory, at kT/h over the highest in free energy of the top and the two sides, with no tunnelling, diffusion or count of equivalent paths. Where two fragments meet, a constant is per site, and is to be multiplied by both coverages. The adsorbate's atoms vibrate harmonically on a rigid slab, with imaginary modes and those under 50 cm⁻¹ raised to that, which understates the entropy of what is loosely bound. They leave out the layer's own vibrations and the entropy of its arrangements. The products apart have no energy here, so no rise to them is counted.", "°C": [200, 300, 400], "forward": {"rev-vdW-DF2_zero_point_change_to_the_top_eV": -0.01, "rev-vdW-DF2_prefactor_over_the_top_at_300_°C_per_s": "4.2e+12", "log10_rate_constant_per_s": {"rev-vdW-DF2": [12.6, 12.7, 12.7], "r²SCAN+rVV10": [12.7, 12.7, 12.7], "optB88-vdW": [12.6, 12.6, 12.6], "RPBE": [12.5, 12.6, 12.6], "range": [0.2, 0.1, 0.1], "range_without_RPBE": [0.1, 0.1, 0.1]}}, "from_the_gas": {"about": "Of an ideal gas that is trapped at every collision, and then either leaves or takes this step, on 15 sites a nm². It assumes a free way to where the path begins, which may be a ready hole in the layer, so the real chance may be orders of magnitude lower.", "collisions_per_site_and_s_at_10_Pa": [4500.0, 4100.0, 3800.0], "log10_chance_per_collision_if_the_way_in_is_free": {"rev-vdW-DF2": [0.0, 0.0, 0.0], "r²SCAN+rVV10": [0.0, 0.0, 0.0], "optB88-vdW": [0.0, 0.0, 0.0], "RPBE": [-6.8, -7.0, -7.1], "range": [6.8, 7.0, 7.1], "range_without_RPBE": [0.0, 0.0, 0.0]}}}, "in_rev-vdW-DF2": {"apart": {"Ir(CH2CHCH2)(CO)3*": "Ir to 3 Ir; C to 1 Ir (×5)"}, "along_the_path": {"before": {"eV_against_the_top_on_the_structures_mesh": -0.01, "parting_Ir1–C10_Å": 2.17, "bonded": "Ir to 3 Ir; C to 1 Ir (×5)"}, "top": {"eV_against_the_top_on_the_structures_mesh": 0.0, "parting_Ir1–C10_Å": 2.33, "bonded": "Ir to 5 Ir; C to 1 Ir (×5)"}, "after": {"eV_against_the_top_on_the_structures_mesh": -0.86, "parting_Ir1–C10_Å": 3.53, "bonded": "Ir to 5 Ir; C to 1 Ir (×4)"}}, "at_the_top": {"bonds_to_the_slab_Å": {"Ir1–Ir(s)": [2.68, 2.7, 2.71, 3.0, 3.02], "C5–Ir(s)": [2.26], "C7–Ir(s)": [2.15], "C10–Ir(s)": [2.0], "C12–Ir(s)": [1.98], "C14–Ir(s)": [2.11]}, "own_bonds_Å": {"Ir1–C2": 2.17, "C2–C5": 1.48, "C5–C7": 1.42, "Ir1–C10": 2.33, "C10–O11": 1.18, "Ir1–C12": 2.08, "C12–O13": 1.19, "Ir1–C14": 1.96, "C14–O15": 1.19}, "bader_charge_e": -0.67, "bader_charges_e": {"Ir1": 0.39, "C2": -0.09, "C5": -0.07, "C7": -0.11, "C10": 0.85, "O11": -1.09, "C12": 0.79, "O13": -1.1, "C14": 0.77, "O15": -1.12}, "work_function_eV": {"the_layer_alone": 3.64, "with_it": 4.26}, "wavenumbers_cm-1": "96i 50 70 97 120 124 132 144 180 191 237 265 271 344 371 372 407 414 443 451 459 474 484 504 551 754 808 867 898 938 1014 1097 1161 1208 1356 1445 1450 1738 1761 1798 2994 3018 3028 3066 3096", "to_the_nearest_spectators_Å": ["O15–H(l) 2.29", "H6–H(l) 2.49", "H8–N(l) 2.50"], "structure_Å": "Ir1 0.00 0.00 0.79; C2 -0.77 1.00 2.55; H3 -0.01 1.67 2.96; H4 -1.03 0.24 3.30; C5 -1.96 1.75 2.08; H6 -1.89 2.85 2.12; C7 -3.25 1.17 2.00; H8 -4.13 1.80 2.15; H9 -3.37 0.14 2.34; C10 1.63 -1.66 1.01; O11 1.81 -2.14 2.07; C12 -1.09 -1.55 1.66; O13 -1.13 -2.08 2.72; C14 1.56 1.09 1.27; O15 2.11 1.64 2.17; Ir(s) 0.04 -0.96 -1.71; Ir(s) -0.46 1.70 -1.65; Ir(s) 2.00 0.90 -0.79; Ir(s) -2.08 -1.49 -0.05; Ir(s) -2.59 1.31 -0.05; Ir(s) 2.42 -1.82 -0.82; H(l) 4.39 1.38 2.12; H(l) -0.40 4.51 1.02; N(l) -5.13 3.54 0.64"}}, "notes": ["On the clean face's lowest proposed path DFT found no saddle, as it only falls towards the products, so there is no top to compare."], "doubts": ["Some of these results are doubtful; see the notes after them."], "notes_on_the_results": {"doubts": ["In rev-vdW-DF2 2 of 7 starts of Ir(CH2CHCH2)(CO)3* didn't stay as they were. The lowest of those became Ir(CH2CHCH2)(CO)2* + CO*, 0.10 eV above the given state, which may be short-lived.", "On PET-MAD 8 of 56 starts of Ir(CH2CHCH2)(CO)3* broke up, so it may split where it reaches the slab, as most of those starts put it in a ready hole in the layer. Its state is only the lowest that stayed whole.", "In rev-vdW-DF2 2 of 6 starts of Ir(CH2CHCH2)(CO)3* on the clean face didn't stay as they were. The lowest of those became Ir(CH2CHCH2)(CO)* + 2 CO*, 1.50 eV below the given state, which may be short-lived.", "On PET-MAD 45 of 112 starts of Ir(CH2CHCH2)(CO)3* on the clean face broke up, so it may split as it lands. Its state is only the lowest that stayed whole."]}, "run_times": ["a search for a fragment's layers with the learned potential PET-MAD (200 atoms): 4,865 s on 16 vCPUs (AMD EPYC).", "anneals by molecular dynamics, and relaxations with a learned potential, and not DFT (148 atoms): 34 s on one shared H100.", "relaxations with a learned potential, and not DFT (148 atoms): 1 s on one shared H100.", "rev-vdW-DF2 relaxation of a slab in our DFT code, 4 runs (148 atoms): 391 to 1,111 s each on 16 vCPUs (AMD EPYC, Intel Xeon).", "rev-vdW-DF2 single point on a slab in our DFT code, with a search for lower electronic states, 3 runs (148 to 163 atoms): 69 to 805 s each on 16 vCPUs (AMD EPYC, Intel Xeon).", "a search for a fragment's poses with the learned potential PET-MAD (135 atoms): 3,996 s on 16 vCPUs (Intel Xeon).", "a search for a step's saddles with the learned potential PET-MAD, 2 runs (135 to 163 atoms): 2,190 to 2,455 s each on 16 vCPUs (AMD EPYC).", "a search for a fragment's poses among spectators with the learned potential PET-MAD (163 atoms): 2,170 s on 16 vCPUs (AMD EPYC).", "rev-vdW-DF2 search for a saddle and its ends in our DFT code, with the learned potential PET-MAD choosing the steps (163 atoms): 3,722 s on 16 vCPUs (AMD EPYC).", "r²SCAN+rVV10 single point on a slab in our DFT code, with a search for lower electronic states, 2 runs (148 to 163 atoms): 323 to 381 s each on 16 vCPUs (AMD EPYC, Intel Xeon).", "optB88-vdW single point on a slab in our DFT code, with a search for lower electronic states, 2 runs (148 to 163 atoms): 101 to 261 s each on 16 vCPUs (AMD EPYC, Intel Xeon).", "RPBE single point on a slab in our DFT code, with a search for lower electronic states, 2 runs (148 to 163 atoms): 83 to 156 s each on 16 vCPUs (AMD EPYC, Intel Xeon).", "rev-vdW-DF2 force constants of an adsorbate by finite differences in our DFT code, 3 runs (163 atoms): 1,456 to 5,265 s each on 16 vCPUs (AMD EPYC, Intel Xeon)."]}